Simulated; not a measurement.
{"formula": "Ba3PtAl10O20", "space_group": "C2/m", "property": "large polarons", "method": {"name": "r²SCAN, by Fröhlich's model and Feynman's solution of it, from the band masses, the Born charges and the vibrations at Γ", "program": "dft", "known_error": "In our tests on six simple semiconductors and halides, the electrons' coupling lay within 20% of the value that follows from measurements in five (listed by Devreese, arXiv:cond-mat/0004497) and was half of it in CuCl (whose measured phonon we took from memory), and holes, edges of d or f bands and compounds of Pb, Bi or Po weren't tested."}, "notes": ["Spin–orbit coupling is left out. Where an edge is made of the levels of Pt, other than s levels, it can change that carrier's mass severalfold, and the other values change with the mass.", "Masses are in electron masses, at the polar phonons' energy from each band edge, and α is the Fröhlich coupling. The model leaves out short-range forces, which can trap a carrier whatever its α.", "Here k is in the reciprocal vectors of the cell that is given.", "The remaining notes are on the crystal's structure and ground state.", "In our tests on compounds of Rh, Ir, Pd, Pt or Au with oxygen or a halogen, the gap in r²SCAN was typically 30 to 50% narrower than HSE06's, which may itself be too wide."], "structure": {"cell": {"a": 15.602, "b": 11.342, "c": 5.053, "beta": 108.05}, "sites": [["Ba", "2a", 0, 0, 0], ["Ba", "4i", 0.2771, 0, 0.2565], ["Pt", "2b", 0, 0.5, 0], ["Al", "4h", 0, 0.3642, 0.5], ["Al", "8j", 0.1358, 0.2862, 0.1639], ["Al", "8j", 0.1471, 0.1399, 0.6602], ["O", "4i", 0.1068, 0, 0.5323], ["O", "4i", 0.4361, 0, 0.5933], ["O", "8j", 0.0702, 0.3741, 0.8804], ["O", "8j", 0.0856, 0.2549, 0.4328], ["O", "8j", 0.1382, 0.1515, 0.9976], ["O", "8j", 0.2385, 0.3562, 0.3082]], "relaxed_in": "r²SCAN", "starting_structure": "a guess, made by putting other elements into another crystal's structure, and relaxing or resizing it with learned potentials"}, "values": {"electron_frohlich_coupling": 21.1, "electron_polaron_binding_meV": null, "electron_polaron_mass_m_e": null, "hole_frohlich_coupling": 7.93, "hole_polaron_binding_meV": null, "hole_polaron_mass_m_e": null, "mean_longitudinal_polar_phonon_meV": 53}, "ground_state": {"method": "r²SCAN", "program": "dft", "energy_above_hull_meV_per_atom": 0, "magnetic_order": "none"}, "notes_on_the_results": {"notes": ["ε∞ is 3.19 and ε₀ is 9.91, and 1/ε∞ − 1/ε₀, as a mean over directions, is 0.211. The longitudinal polar modes that screen most lie between 14 and 118 meV. One mean stands for them only roughly.", "Electrons, at the zone-boundary point k = (1, 0, −0.5): the conductivity mass is 81, and α uses ⟨√m⟩² = 33. Summed over the polar modes, α is 21.07, and with a mean phonon of 53 meV the length √(ħ/2mω) is 1.5 Å. The polaron is bound by 2650 meV, and its mass is 310000. By direction and band, the masses run from about 18 to 69 or more, so one mass stands for them only roughly. The polaron's binding and mass count as no value, since so strongly coupled a carrier may well trap itself and hop, which a large polaron's model doesn't describe. Many carriers would lie further from the edge than the band was followed, so the conductivity mass and the polaron's mass are rough.", "Holes, at the zone-boundary point k = (0, 0, 0.5): the conductivity mass is 3.2, and α uses ⟨√m⟩² = 4.8. Summed over the polar modes, α is 7.93, and with a mean phonon of 54 meV the length √(ħ/2mω) is 3.8 Å. The polaron is bound by 515 meV, and its mass is 240. With the band's anisotropy, the coupling adds to the polaron's mass, to first order, as α = 12.71 would in a round band. By direction and band, the masses run from about 1.2 to 20 or more, so one mass stands for them only roughly. The polaron's binding and mass count as no value, since so strongly coupled a carrier may well trap itself and hop, which a large polaron's model doesn't describe. Many carriers would lie further from the edge than the band was followed, so the conductivity mass and the polaron's mass are rough.", "Each band within 0.12 eV of an edge is calculated out to 0.4 Å⁻¹ from it, and interpolated smoothly between the calculated directions. The conductivity mass is from the carriers' mean squared speed in those bands, by Boltzmann's weights. Their kT is set to two fifths of the phonons' energy, so that a parabolic band's current would be carried at that energy.", "For the coupling and the range of masses, a band is taken as a parabola in each direction, which understates α and the polaron's mass where it flattens further out. Where it doesn't reach the phonons' energy, the parabola is fitted where it comes nearest to that, and is rough. In the coupling, a split-off band counts by its Boltzmann factor at 300 K, or is left out if it's over 0.04 eV away and flat in some direction. A polaron's mass is the conductivity mass times the factor that Feynman's whole solution gives for the ellipsoid that best fits its band."]}, "run_times": {"this_property": ["r²SCAN DFPT Γ-point phonons, permittivity and Born charges with their ground state (34 atoms, 24 k-points, further k-points of its own for the field's response): 2.4 min on 16 vCPUs (Intel Xeon).", "r²SCAN single point with band energies, 2 runs (34 atoms, 24 k-points, bands at 105 k-points): 38 to 47 s each on 16 vCPUs (Intel Xeon).", "Together these used 60 vCPU-minutes."]}}